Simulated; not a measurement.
{"formula": "K2WF6", "space_group": "C2/m", "property": "relaxed structure and formation energy", "method": {"name": "r²SCAN+U (U = 3 eV on W)", "program": "dft", "known_error": "On oxides and halides with a U in our tests, it missed measured formation enthalpies by 0.03 eV per atom and volumes by 1% on average. Its competing phases and elements may have used any of our builds. Put on one zero, their energies agreed within 0.13 meV per atom in nine of ten, but about one magnetic run in fifty ended in another state."}, "notes": ["A learned potential took the relaxation's first steps, and DFT finished it. No distortion of lower symmetry was looked for, except any that an order of spins or orbitals brings, so the crystal may be unstable against one.", "The values with spin–orbit coupling rest on a further run, with no atom moved and the spins started along c. All the others leave it out.", "The hull is built from a list of measured and predicted phases of these elements, in the same method. Most of those were relaxed by a learned potential and then loosely by DFT, which in a few left the potential's cell as it was.", "The energies of the metals with a U, and of O₂, F₂ and Cl₂, each have a shift that is fitted to measured formation enthalpies.", "In our tests on fluorides of Cr and Co, the method favoured the metal's higher valence by about 0.2 eV per metal atom, which bears on the energy above the hull.", "A label such as F1 counts that element's sites, in the structure's order.", "The formation energy is relative to bcc K, W's fitted energy and F₂'s fitted energy.", "Its gap is called direct or indirect in the zone of the magnetic cell, which is twice as large as the crystal's primitive cell and folds its bands.", "The formation energy isn't corrected for spin–orbit coupling.", "The gap in r²SCAN+U may be too narrow, but a U on Mo or W can also open a gap in a crystal that is really a metal.", "The magnetic orders were compared without spin–orbit coupling, which is strong on W, and can change which is lowest.", "r²SCAN+U can choose the wrong magnetic order, or give one to a crystal that really has none.", "With a U, an order of the d orbitals can distort a crystal far more than it really does."], "caution": "Some of these results are doubtful; see the notes after them.", "values": {"formation_energy_eV_per_atom": -2.968, "energy_above_hull_meV_per_atom": 0, "band_gap_eV": 2.37, "gap_is_direct": false, "least_direct_gap_eV": 2.38, "density_g_per_cm3": 4.6, "volume_Å3_per_atom": 15.08, "magnetic_order": "antiferromagnetic", "kind_of_order_is_decided_in_this_method": true, "net_moment_μB_per_formula_unit": 0.0, "band_gap_with_spin_orbit_eV": 2.37, "dimensions_of_bonding": 3, "is_polar": false, "nearest_neighbours_Å": {"W–F": 1.96, "K–F": 2.75}, "neighbours": {"K": "12 F at 2.75 to 3.06 Å [KF₁₂ anticuboctahedron]", "W": "6 F (4 at 1.96 and 2 at 2.03 Å) [WF₆ octahedron, angles 83 to 97°]", "F1": "1 W at 2.03 Å and 4 K (1 at 2.75, 1 at 2.84 and 2 at 2.91 Å)", "F2": "1 W at 1.96 Å and 4 K at 2.75 to 3.06 Å"}, "shortest_distances_of_other_pairs_Å": {"K–W": 3.65, "K–K": 3.81}, "lowest_mixture_of_other_formulas": [{"formula": "K2WF7", "space_group": "P2_1/c", "share_of_atoms": 0.635, "formation_energy_eV_per_atom": -3.019, "structure_is_by_analogy": true}, {"formula": "K3WF7", "space_group": "Cm", "share_of_atoms": 0.349, "formation_energy_eV_per_atom": -2.971, "structure_is_from": "Alexandria"}, {"formula": "W", "share_of_atoms": 0.016}], "energy_above_that_mixture_meV_per_atom": -14}, "structure": {"cell": {"a": 10.53, "b": 5.781, "c": 4.458, "beta": 90.06}, "sites": [["K", "4i", 0.3279, 0, 0.7083], ["W", "2a", 0, 0, 0], ["F", "4i", 0.1682, 0, 0.2206], ["F", "8j", 0.0814, 0.2451, 0.7664]], "relaxed_in": "r²SCAN+U (U = 3 eV on W)", "before_relaxation": {"source": "a calculated one, made by putting other elements into a structure from the Materials Project or the Crystallography Open Database and relaxing it with the learned potential PET-OMat", "space_group": "P-3m1", "cell": {"a": 6.055, "c": 4.693}, "sites": [["K", "2d", "1/3", "2/3", 0.3092], ["W", "1a", 0, 0, 0], ["F", "6i", 0.1629, 0.8371, 0.7697]]}}, "notes_on_the_results": {"notes": ["The lowest orders that were compared lie within 1 meV per magnetic atom of each other, so in this method the crystal would order only below about 10 K, if at all, unless other pairs of spins couple more strongly.", "The crystal's relaxation began in space group P-3m1 with 9 atoms in the primitive cell, and didn't keep that symmetry.", "Another structure of this formula, one from OQMD in space group P4_2/mnm, lies 23 meV per atom above the crystal.", "The lowest calculated mixture of competing phases rests on the fitted energy of W, with which that metal's compounds are usually off by 0.1 eV for each of its atoms, and seldom by over 0.3. Alloys and other metal-rich compounds of W are left out in r²SCAN+U, and one of them might lower the mixture.", "Occupations of the d shells' natural orbitals, out of 1 for each spin, with U = 3 eV on W: W, majority 0.99, 0.98, 0.29, 0.26, 0.20 and minority 0.26, 0.25, 0.17, 0.14, 0.13.", "The electrons with a U may settle in several states, and this is the lowest that a search found in this cell. The orbitals with a U have less symmetry than the starting structure, and the atoms were free to follow."]}, "run_times": {"relaxation_and_ground_state": ["The learned potential PET-MAD, first guess at the structure, which DFT may not use (9 atoms): 11 s on 4 vCPUs (AMD EPYC).", "r²SCAN+U single point, 7 runs (spin-polarised): from 6 s (9 atoms, 80 k-points) to 25 s (9 atoms, 360 k-points) on 4 vCPUs, summing to 87 s.", "r²SCAN+U single point (9 atoms, 300 k-points, spin-polarised): 9 s on 16 vCPUs (Intel Xeon 6975P-C).", "r²SCAN+U search for the lowest filling of the orbitals, 3 runs (spin-polarised, light settings): from 16 s (18 atoms, 16 k-points) to 62 s (9 atoms, 36 k-points) on 4 vCPUs, summing to 95 s.", "r²SCAN+U relaxation, 2 runs (9 atoms, spin-polarised): 23 s (80 k-points, 10 steps) and 23 s (72 k-points, 7 steps) on 4 vCPUs (AMD EPYC).", "r²SCAN+U single point, 6 runs (light settings): from 10 s (9 atoms, 72 k-points) to 27 s (18 atoms, 40 k-points, spin-polarised) on 4 vCPUs (Intel Xeon), summing to 2.0 min.", "r²SCAN+U single point, 3 runs (18 atoms, spin-polarised): from 9 s (36 k-points, light settings) to 27 s (180 k-points) on 16 vCPUs (Intel Xeon), summing to 49 s.", "r²SCAN+U single point with band energies (18 atoms, 180 k-points, bands at 88 k-points, spin-polarised): 27 s on 16 vCPUs (AMD EPYC).", "r²SCAN+U single point with band energies, 2 runs (18 atoms, spin-polarised): 9 s (24 k-points, bands at 12 k-points) and 46 s (180 k-points, bands at 37 k-points) on 4 vCPUs (Intel Xeon 6975P-C).", "r²SCAN+U+SOC single point with band energies (18 atoms, 24 k-points, bands at 12 k-points): 87 s on 16 vCPUs (AMD EPYC).", "Together these used 74 vCPU-minutes."]}}